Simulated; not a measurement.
{"material": "amorphous SiO₂/largely crystalline HfO₂ with an oxide layer of 50% La and 50% Y", "family": "dipole layers between amorphous silica and largely crystalline hafnia", "design": {"dopant": "Y", "codopant": "La", "share": 50}, "added_cations_1e14_per_cm2": {"La": 3.63, "Y": 3.63}, "method": "Learned potentials made this structure. NEP89 quenched the two films, and PET-MAD relaxed them, and then, with every mass set to 25 u, melted the middle of the stack at 5000 K, held it at 3200 K for 4.5 ps, cooled it to 1400 K in 9 ps and then to 100 K, and relaxed it. r²SCAN at 500 eV (PAW, Γ point, dipole correction) then relaxed it for up to 12 steps, towards 0.12 eV/Å. Atoms tagged 0 stayed where the potentials put them, and those tagged 2 moved as one body. The undoped stacks' and crystalline oxides' values were calculated beforehand in the DFT code, with the same PAW files. A threshold shift is the vacuum step of a blank, which is the same stack with a layer of HfO₂, less this stack's.", "check_against_measurements": "This method missed its check: for six elements, differences between mean shifts were 0.32 V off, where 0.25 was allowed and predicting no change gives 0.44. That supports a large change's direction, and not its size. The other quantities are unchecked. Measured with Y alone, in other stacks: −0.14 V for 0.1 nm of its oxide, and −0.22 V for 0.7 nm (Zheng et al., IEEE Transactions on Electron Devices, 2022).", "limits": "There is no silicon channel, gate metal or fixed charge, and the layer was put at the interface by hand. The potentials have no explicit long-range electrostatics. PET-MAD's energies favour large dipoles more than r²SCAN's do, so it probably exaggerates differences between layers. The slab's free faces can set its gap. The melt's height is fixed by an assumed volume for each oxide, which the added thickness mostly repeats.", "note": "This is one small glass. Its step scatters from glass to glass by 0.6 to 1.2 V, depending on the layer, so only the mean of many is a prediction. A state's shares are as the DFT code divides it among the atoms, and another division would give other shares.", "zero_of_the_shifts": "The blank only adds HfO₂ to HfO₂, which should shift nothing, yet its vacuum step lies 0.26 ± 0.05 V from that of the stack with no layer, for an unknown cause. So the zero of these shifts is unsure by about that much, and those from the blank were mostly more negative than the measured ones.", "threshold_shift_of_all_cells_V": {"mean": -0.47, "standard_error": 0.073, "cells": 127, "mean_from_the_stack_with_no_layer": -0.209}, "r2SCAN": {"vacuum_step_hafnia_less_silica_eV": -0.847, "slab_gap_eV": 4.465, "highest_filled_state_shares": {"O": 0.95, "Si": 0.01, "Hf": 0.01, "Y": 0.03, "La": 0.0}, "lowest_empty_state_shares": {"O": 0.43, "Si": 0.01, "Hf": 0.44, "Y": 0.0, "La": 0.12}, "threshold_shift_V": -0.119, "largest_force_left_eV_per_angstrom": 0.038, "dopants": {"La": {"effective_coordination_number": 5.48, "oxygen_bond_angstrom": 2.419, "share_of_its_oxygens_on_Si": 0.84, "share_of_its_oxygens_on_Hf": 0.42}, "Y": {"effective_coordination_number": 5.31, "oxygen_bond_angstrom": 2.25, "share_of_its_oxygens_on_Si": 0.47, "share_of_its_oxygens_on_Hf": 0.53}}, "Si_O_Si_bridges": 37, "oxygens_on_one_Si": 22, "O_O_bonds": 0}, "HSE06_on_that_structure": {"vacuum_step_hafnia_less_silica_eV": -0.922, "slab_gap_eV": 5.54}, "structure_from_the_learned_potentials": {"cell_angstrom": [10.5, 10.5, 29.0], "elements": "O Si Si Si O O O Si O O O O O O O Si O O Si Si O O Si O O Si O O Si O Si O Si O Si O O O Si O O O O O Si Si O O O Si O O O O Si O O Si O O O O O Si O Si O Si Si Si O O O O Hf O O O Hf Hf O Hf O Hf Hf O O Hf O O O O Hf O O O O Hf Hf O O O Hf O O Hf O O O O Hf O Hf Hf O O Hf Hf Hf O O O O O O O O O Hf O O Hf Hf Hf Hf O O O O Hf O O O O Y O La O O O O La La Y O O O O O Y La Y O O", "tags": "00010101100101010011101101110001011110000001000010010101011110101100010112121211111222221212111212222222112122211212121121221211112122121122211111111111111111111111", "positions_angstrom": [[7.743, 0.365, 5.394], [9.655, 6.299, 8.012], [7.18, 1.645, 6.269], [5.678, 7.521, 13.688], [1.966, 5.513, 5.596], [2.648, 3.877, 9.526], [10.245, 7.582, 7.227], [2.17, 9.016, 10.118], [3.556, 8.505, 10.764], [6.762, 8.245, 5.199], [7.498, 1.3, 7.847], [0.628, 2.51, 10.629], [8.402, 5.485, 7.362], [3.377, 6.004, 11.827], [0.429, 5.288, 7.934], [0.388, 0.089, 14.909], [3.124, 0.401, 6.62], [3.268, 7.054, 7.358], [1.696, 5.828, 16.473], [1.615, 3.867, 10.756], [4.308, 7.052, 14.419], [9.973, 4.476, 5.642], [6.712, 3.959, 14.605], [7.123, 7.117, 14.337], [5.882, 6.712, 7.187], [0.017, 6.668, 10.766], [9.809, 6.99, 12.152], [7.212, 10.235, 9.968], [1.796, 0.036, 7.49], [5.55, 1.588, 6.069], [4.544, 6.226, 7.945], [2.237, 3.559, 12.206], [3.195, 3.532, 8.036], [9.402, 6.659, 9.556], [9.157, 1.91, 16.434], [10.017, 9.247, 14.733], [6.977, 4.161, 16.239], [1.057, 1.199, 8.384], [6.973, 10.341, 8.396], [4.412, 6.795, 5.06], [4.245, 4.676, 7.562], [9.366, 8.758, 5.208], [4.045, 2.17, 8.145], [7.933, 4.685, 13.807], [7.913, 9.271, 5.788], [8.308, 4.665, 5.965], [7.144, 5.593, 5.161], [2.264, 9.379, 8.536], [0.656, 5.164, 10.834], [2.872, 6.86, 5.78], [5.365, 10.351, 8.038], [4.723, 6.501, 9.542], [7.734, 9.245, 7.437], [9.675, 0.355, 10.343], [6.051, 6.814, 5.575], [8.023, 2.295, 10.991], [7.751, 3.126, 5.939], [8.14, 0.717, 10.893], [4.856, 0.798, 15.425], [2.752, 4.596, 16.647], [2.992, 5.908, 18.78], [1.903, 3.441, 7.024], [1.072, 7.859, 10.381], [0.908, 4.65, 6.502], [1.697, 0.007, 10.742], [4.297, 7.039, 11.047], [0.64, 10.018, 6.519], [0.274, 8.526, 6.028], [4.538, 0.976, 7.187], [0.613, 1.023, 9.97], [1.712, 7.989, 5.39], [7.83, 0.202, 12.44], [0.651, 5.638, 17.81], [2.215, 5.834, 22.119], [5.921, 0.674, 13.712], [10.188, 2.339, 21.912], [8.484, 9.171, 18.22], [2.216, 9.335, 22.122], [4.77, 2.282, 19.801], [4.641, 5.86, 19.9], [7.883, 0.879, 16.367], [9.954, 5.815, 19.707], [0.712, 0.602, 20.269], [3.681, 9.334, 23.519], [6.346, 0.591, 22.417], [7.461, 2.342, 22.12], [4.933, 5.84, 21.935], [6.346, 7.588, 22.418], [0.839, 2.51, 18.385], [4.976, 0.588, 23.892], [2.302, 7.327, 16.637], [7.792, 4.091, 23.936], [9.881, 9.349, 19.769], [6.109, 4.08, 20.207], [6.933, 2.415, 14.081], [7.458, 9.34, 22.122], [0.754, 9.247, 18.355], [3.681, 2.333, 23.519], [8.938, 2.339, 23.5], [10.23, 7.589, 23.867], [7.79, 0.592, 23.935], [10.187, 5.838, 21.912], [3.68, 5.834, 23.517], [4.933, 9.339, 21.936], [0.811, 7.453, 20.204], [9.94, 2.387, 19.784], [2.533, 7.583, 23.936], [8.755, 4.137, 19.869], [2.533, 4.084, 23.935], [4.977, 7.585, 23.893], [1.102, 0.584, 22.4], [5.964, 5.881, 18.351], [2.185, 7.775, 18.683], [1.101, 4.084, 22.397], [6.121, 2.332, 18.224], [2.533, 0.583, 23.94], [7.224, 4.142, 18.428], [8.938, 5.838, 23.5], [2.215, 4.01, 18.647], [3.619, 3.966, 20.11], [10.232, 4.085, 23.868], [8.794, 7.487, 20.06], [10.229, 0.588, 23.868], [4.977, 4.087, 23.894], [6.107, 7.623, 20.294], [4.934, 2.341, 21.936], [6.124, 0.563, 20.194], [2.015, 10.338, 14.931], [4.713, 9.458, 19.797], [3.625, 7.781, 20.132], [2.216, 2.332, 22.122], [7.303, 7.565, 18.688], [1.101, 7.585, 22.398], [8.937, 9.338, 23.5], [7.314, 0.436, 18.281], [7.46, 5.839, 22.12], [9.416, 3.13, 15.41], [8.796, 2.586, 17.921], [7.791, 7.588, 23.934], [6.346, 4.09, 22.418], [10.186, 9.338, 21.912], [2.887, 2.889, 14.62], [3.381, 9.356, 18.079], [5.733, 9.163, 13.963], [3.126, 4.999, 13.739], [5.614, 7.338, 12.037], [3.829, 9.084, 15.706], [4.49, 1.021, 12.561], [10.487, 0.91, 16.308], [8.775, 0.668, 19.694], [0.956, 5.659, 15.052], [8.603, 8.542, 13.176], [9.106, 5.514, 15.631], [2.47, 1.496, 13.154], [8.489, 5.923, 17.996], [0.189, 1.107, 13.619], [3.442, 2.4, 18.085], [0.815, 4.227, 20.239], [5.156, 4.311, 14.426], [4.357, 2.846, 16.098], [9.129, 2.807, 12.912], [1.96, 0.627, 18.442], [3.572, 0.625, 19.997], [6.018, 9.283, 18.175]]}, "structure_after_r2SCAN": {"cell_angstrom": [10.5, 10.5, 29.0], "elements": "O Si Si Si O O O Si O O O O O O O Si O O Si Si O O Si O O Si O O Si O Si O Si O Si O O O Si O O O O O Si Si O O O Si O O O O Si O O Si O O O O O Si O Si O Si Si Si O O O O Hf O O O Hf Hf O Hf O Hf Hf O O Hf O O O O Hf O O O O Hf Hf O O O Hf O O Hf O O O O Hf O Hf Hf O O Hf Hf Hf O O O O O O O O O Hf O O Hf Hf Hf Hf O O O O Hf O O O O Y O La O O O O La La Y O O O O O Y La Y O O", "tags": "00010101100101010011101101110001011110000001000010010101011110101100010112121211111222221212111212222222112122211212121121221211112122121122211111111111111111111111", "positions_angstrom": [[7.743, 0.365, 5.394], [9.655, 6.299, 8.012], [7.18, 1.645, 6.269], [6.001, 7.728, 13.438], [1.966, 5.513, 5.596], [2.66, 3.934, 9.515], [10.245, 7.582, 7.227], [2.222, 9.039, 10.115], [3.64, 8.59, 10.719], [6.762, 8.245, 5.199], [7.498, 1.3, 7.847], [0.689, 2.539, 10.595], [8.402, 5.485, 7.362], [3.401, 6.153, 11.768], [0.429, 5.288, 7.934], [0.61, 0.282, 14.787], [3.124, 0.401, 6.62], [3.268, 7.054, 7.358], [1.85, 6.341, 16.017], [1.623, 3.942, 10.732], [4.687, 7.357, 14.289], [9.973, 4.476, 5.642], [6.904, 4.292, 14.106], [7.478, 7.34, 14.049], [5.882, 6.712, 7.187], [0.029, 6.733, 10.766], [9.876, 7.141, 12.158], [7.262, 10.283, 9.96], [1.796, 0.036, 7.49], [5.55, 1.588, 6.069], [4.544, 6.226, 7.945], [2.208, 3.685, 12.194], [3.195, 3.532, 8.036], [9.418, 6.701, 9.553], [9.432, 2.347, 16.013], [10.27, 9.409, 14.744], [7.216, 4.521, 15.731], [1.057, 1.199, 8.384], [6.973, 10.341, 8.396], [4.412, 6.795, 5.06], [4.245, 4.676, 7.562], [9.366, 8.758, 5.208], [4.045, 2.17, 8.145], [8.122, 4.905, 13.241], [7.913, 9.271, 5.788], [8.308, 4.665, 5.965], [7.144, 5.593, 5.161], [2.264, 9.379, 8.536], [0.591, 5.184, 10.824], [2.872, 6.86, 5.78], [5.365, 10.351, 8.038], [4.752, 6.525, 9.509], [7.734, 9.245, 7.437], [9.746, 0.362, 10.278], [6.051, 6.814, 5.575], [8.151, 2.457, 10.594], [7.751, 3.126, 5.939], [8.23, 0.891, 10.68], [5.243, 0.991, 15.158], [2.92, 5.112, 16.093], [3.28, 6.375, 18.228], [1.903, 3.441, 7.024], [1.135, 7.869, 10.365], [0.908, 4.65, 6.502], [1.754, 0.029, 10.742], [4.376, 7.121, 10.988], [0.64, 10.018, 6.519], [0.274, 8.526, 6.028], [4.538, 0.976, 7.187], [0.688, 1.037, 9.965], [1.712, 7.989, 5.39], [8.013, 0.569, 12.284], [0.881, 6.123, 17.374], [2.435, 6.301, 21.603], [6.12, 0.905, 13.358], [10.408, 2.806, 21.397], [8.684, 9.63, 17.737], [2.436, 9.802, 21.606], [4.984, 2.734, 19.298], [4.882, 6.311, 19.386], [8.152, 1.337, 15.921], [10.172, 6.268, 19.213], [0.93, 1.076, 19.736], [3.902, 9.8, 23.004], [6.566, 1.057, 21.902], [7.681, 2.808, 21.604], [5.153, 6.306, 21.42], [6.566, 8.055, 21.902], [1.107, 2.99, 17.88], [5.196, 1.054, 23.376], [2.443, 7.829, 16.18], [8.012, 4.557, 23.42], [10.094, 9.836, 19.263], [6.342, 4.535, 19.692], [7.012, 2.705, 13.715], [7.678, 9.807, 21.607], [0.964, 9.69, 17.878], [3.901, 2.8, 23.004], [9.158, 2.806, 22.984], [10.45, 8.056, 23.351], [8.01, 1.058, 23.419], [10.407, 6.305, 21.397], [3.9, 6.3, 23.002], [5.153, 9.806, 21.42], [1.019, 7.907, 19.731], [10.2, 2.863, 19.27], [2.753, 8.05, 23.42], [8.984, 4.606, 19.406], [2.754, 4.551, 23.42], [5.197, 8.052, 23.377], [1.322, 1.051, 21.885], [6.2, 6.322, 17.829], [2.38, 8.205, 18.245], [1.321, 4.55, 21.882], [6.367, 2.766, 17.721], [2.753, 1.05, 23.425], [7.49, 4.606, 17.936], [9.158, 6.304, 22.984], [2.471, 4.48, 18.105], [3.845, 4.428, 19.596], [10.452, 4.552, 23.352], [9.011, 7.944, 19.546], [10.449, 1.055, 23.352], [5.197, 4.554, 23.378], [6.329, 8.075, 19.772], [5.154, 2.807, 21.421], [6.348, 0.991, 19.674], [2.243, 10.636, 14.856], [4.913, 9.891, 19.307], [3.832, 8.211, 19.685], [2.436, 2.799, 21.606], [7.538, 7.994, 18.173], [1.321, 8.052, 21.882], [9.157, 9.805, 22.984], [7.502, 0.837, 17.788], [7.68, 6.306, 21.605], [9.728, 3.457, 14.887], [9.084, 3.149, 17.416], [8.011, 8.055, 23.419], [6.566, 4.556, 21.903], [10.406, 9.805, 21.397], [3.243, 3.017, 14.48], [3.58, 9.77, 17.664], [6.169, 9.382, 13.578], [3.231, 5.132, 13.656], [5.765, 7.4, 11.843], [4.216, 9.347, 15.436], [4.583, 1.119, 12.314], [10.724, 1.288, 16.062], [8.995, 1.164, 19.136], [1.11, 6.119, 14.606], [8.927, 8.99, 13.041], [9.291, 5.912, 15.022], [2.642, 1.648, 13.063], [8.721, 6.357, 17.478], [0.336, 1.131, 13.397], [3.711, 2.877, 17.574], [1.061, 4.695, 19.723], [5.356, 4.652, 13.986], [4.916, 3.068, 15.741], [9.32, 2.971, 12.551], [2.173, 1.078, 17.838], [3.792, 1.087, 19.466], [6.2, 9.684, 17.636]]}, "run_times": ["melt and quench of 2 cells with the learned potential PET-MAD, 64 runs (164 atoms): 2,555 to 6,030 s each on 4 vCPUs (AMD EPYC, Intel Xeon).", "r²SCAN relaxation, 128 runs (164 atoms): 91 to 1,056 s each on 16 vCPUs (AMD EPYC, Intel Xeon).", "HSE06 single point, 4 runs (164 atoms): 394 to 1,043 s each on 16 vCPUs (AMD EPYC, Intel Xeon)."]}